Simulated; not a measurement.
{"film": "amorphous SiO₂ of ordinary density, built by bond switching", "gas": "H₂O", "method": "Plane-wave PAW DFT in VASP 6.6.1, at Γ, in fixed periodic cells with one neutral molecule or atom of the gas. The learned potential PET-MAD-S 1.6, with D3, proposed the sites and paths, and chose the optimiser's steps. Any structure here was then relaxed on r²SCAN+rVV10's own forces, with a cutoff of 400 eV and VASP's standard PAW datasets for most non-metals. Those settings also gave the vibrations, and leave multiple bonds such as N₂'s about 1% too long. Energies are single points at those structures, with more accurate datasets and a cutoff of 600 eV, in r²SCAN+rVV10, rev-vdW-DF2, PBE0-D3(BJ) and r²SCAN. The last lacks long-range dispersion, and any of them may prefer another site or path than the first's. Spin is assumed to be absent. Energies have no zero-point or thermal term, unless they say so.", "cells": "The film is modelled by 5 periodic cells, with no surface, which were chosen from 12 for a low energy and a wide gap. Each was built from chosen groups, with no dangling bond, by Wooten, Winer and Weaire's bond switching on our own rough springs, at a chosen 2.2 g/cm³, so its chemistry is assumed, and a deposited film has more defects. The learned potential PET-MAD-S 1.6 then relaxed each, with or without a brief anneal, and kept whichever of 50 or more local disturbances lowered it, and r²SCAN+rVV10 relaxed it to zero stress. This case tried 5 of them, with their atoms relaxed again in VASP.", "check_against_measurements": "This case has no verdict of its own. r²SCAN+rVV10's medians, with zero-point energy, were compared with measurements by marks that were set beforehand. For He, Ne, H₂, O₂, Ar and N₂ in plain, melt-quenched amorphous SiO₂ they're 0.07 eV from silica glass's heats of solution on average, and five bind too strongly. That passes the mark of 0.1 eV, but is 64% of their mean size, so it shows little more than that they're small. SiO₂ of ordinary density that was built by bond switching does the same.", "known_errors": "These are in r²SCAN+rVV10, with percentages of the values' mean size. A case's cells scatter by 0.12 eV (33%) on average, as a standard deviation, so a median of five is itself rough. In cells of 22 films, nearly all of light elements, eight k-points, relaxing at the final settings, or single points in a second code (our DFT code) each moved the value by at most 0.006 eV (under 2%) on average, as did eight copies of the cell with one molecule, in the learned potential. A harder search from another seed found a site more than 0.05 eV lower in 1 of 30 cells, by 0.38 eV (57% of that one).", "film_alone": {"atoms_in_a_cell": {"Si": 36, "O": 72}, "density_g_per_cm3": 2.24, "median_gap_at_Γ_eV": {"r²SCAN+rVV10": 6.28, "rev-vdW-DF2": 5.5, "PBE0-D3(BJ)": 8.31, "r²SCAN": 6.41}}, "definitions": "A cell's energy of solution is that of moving one molecule or atom from the vacuum to the lowest site found in that cell, and is negative where it binds. The gas has to stay whole, with no new covalent bond, though it may bind to a metal's ion, and H₂O, NH₃, HF and H₂ to any cation. The potential relaxed it from dozens of starts in each cell, and r²SCAN+rVV10 from the lowest few of those. A real film also has rare sites that cells so small lack, which could hold the first of a gas more tightly. The gas's vibrations are harmonic, with the film held. One whose force constant is negative or under 0.05 eV/Å² is listed as soft, and is raised to that wherever it's used. The film's strain energy is that of its atoms as they stand, with the gas taken away, minus the relaxed film's. Two of the film's atoms count as bonded up to 0.33 Å beyond their covalent radii's sum, but not a metal to a metal, Si or Ge, nor two cations that only share an edge. A bond is listed as broken or made only if their distance also changes by more than 0.5 Å.", "cells_with_a_value": 5, "free_gas_in_r²SCAN+rVV10": {"bonds_Å": [0.964, 0.965], "wavenumbers_per_cm": [1610, 3790, 3910]}, "median_energy_of_solution_eV": {"r²SCAN+rVV10": -0.61, "rev-vdW-DF2": -0.48, "PBE0-D3(BJ)": -0.49, "r²SCAN": -0.41}, "methods_with_dispersion_agree": {"on_the_sign": true, "spread_eV": 0.13, "as_a_percent_of_r²SCAN+rVV10's": 21}, "r²SCAN+rVV10's_median_with_the_gas's_zero-point_energy_eV": -0.48, "by_cell": {"cell 1": {"energy_above_the_free_gas_eV": {"r²SCAN+rVV10": -0.56, "rev-vdW-DF2": -0.41, "PBE0-D3(BJ)": -0.44, "r²SCAN": -0.35}, "r²SCAN+rVV10": {"zero-point_energy_above_the_free_gas's_eV": 0.09, "gas's_wavenumbers_per_cm": [80, 150, 210, 340, 430, 450, 1610, 3710, 3800], "gas's_bonds_Å": [0.968, 0.97], "nearest_contacts_Å": "H···O 2.00, H···O 2.09, H···O 2.39, H···O 2.71, H···Si 2.77, O···O 2.78", "gas's_Bader_charge": -0.02, "from_its_centre_to_the_untouched_film's_nearest_atom_Å": 2.62, "film's_largest_move_Å": "O 0.22", "film's_strain_energy_eV": 0.09, "film's_bonds_changed": "none", "gas's_atoms_from_its_centre_Å": "O 0.02 0.06 0.02; H -0.37 -0.59 0.62; H 0.05 -0.36 -0.86", "film's_atoms_within_4_Å_of_that_centre": "O 1.23 2.13 1.41; O -0.71 -0.93 -2.61; O -0.71 -2.50 1.42; O -1.80 0.05 2.42; Si 0.11 3.01 0.69; O -1.31 2.51 1.23; O 2.94 1.06 -0.29; O 1.40 1.34 -2.49; O 0.08 3.02 -0.93; O -2.03 -2.46 -0.84; Si 2.69 1.48 1.25; O -1.21 1.67 -2.74; Si 0.17 2.43 -2.42; Si -2.32 1.56 2.02; Si -1.17 -2.43 -2.22; O 2.90 0.14 2.10; O 1.43 -1.89 2.78; Si -1.58 0.23 -3.34; Si 2.79 1.70 -1.75; O 0.19 -3.27 -1.94; Si -1.76 -3.33 0.50; Si 0.55 -3.12 2.26; O -3.57 1.24 1.05"}}, "cell 2": {"energy_above_the_free_gas_eV": {"r²SCAN+rVV10": -0.61, "rev-vdW-DF2": -0.5, "PBE0-D3(BJ)": -0.52, "r²SCAN": -0.41}, "r²SCAN+rVV10": {"zero-point_energy_above_the_free_gas's_eV": 0.14, "gas's_wavenumbers_per_cm": [220, 270, 330, 510, 630, 820, 1540, 3560, 3660], "gas's_bonds_Å": [0.975, 0.976], "nearest_contacts_Å": "H···O 1.85, O···Si 2.03, H···O 2.07, H···O 2.13, O···O 2.52, O···O 2.62", "gas's_Bader_charge": 0.01, "from_its_centre_to_the_untouched_film's_nearest_atom_Å": 2.32, "film's_largest_move_Å": "Si 0.31", "film's_strain_energy_eV": 0.78, "film's_bonds_changed": "none", "gas's_atoms_from_its_centre_Å": "O -0.04 0.04 -0.02; H 0.29 -0.77 -0.46; H 0.39 0.19 0.84", "film's_atoms_within_4_Å_of_that_centre": "Si -2.08 0.03 -0.11; O -1.71 -1.34 -0.96; O -1.91 1.54 -0.79; O -2.14 0.10 1.54; O 0.07 0.87 2.53; O 0.98 -1.97 -2.00; Si -1.34 0.12 2.94; O 3.06 1.10 0.13; Si 0.44 2.47 2.55; O 1.77 2.74 1.69; Si 1.95 -1.08 -2.97; O 3.05 -0.34 -2.09; O -3.72 -0.21 -0.36; O 1.02 0.03 -3.67; O -0.81 -3.33 1.70; O -1.10 -1.42 3.42; Si 3.80 -0.05 -0.71; Si -2.66 -2.11 -2.01; O 3.70 -1.34 0.27; O -0.78 3.35 2.00"}}, "cell 3": {"energy_above_the_free_gas_eV": {"r²SCAN+rVV10": -0.57, "rev-vdW-DF2": -0.47, "PBE0-D3(BJ)": -0.47, "r²SCAN": -0.38}, "r²SCAN+rVV10": {"zero-point_energy_above_the_free_gas's_eV": 0.08, "gas's_wavenumbers_per_cm": [90, 130, 160, 310, 390, 440, 1630, 3690, 3790], "gas's_bonds_Å": [0.97, 0.97], "nearest_contacts_Å": "H···O 2.04, H···O 2.16, H···O 2.81, H···Si 2.91, H···Si 2.94, H···O 2.96", "gas's_Bader_charge": 0.0, "from_its_centre_to_the_untouched_film's_nearest_atom_Å": 2.93, "film's_largest_move_Å": "O 0.10", "film's_strain_energy_eV": 0.06, "film's_bonds_changed": "none", "gas's_atoms_from_its_centre_Å": "O -0.04 -0.04 -0.03; H 0.91 -0.19 0.05; H -0.21 0.82 0.40", "film's_atoms_within_4_Å_of_that_centre": "O -1.28 2.30 1.30; O 2.61 -1.51 0.22; O -2.74 0.06 1.35; O -0.09 -0.59 -3.04; O -0.81 -0.94 2.85; O 0.49 -3.05 0.68; O 0.73 1.80 -2.50; O -0.96 -2.70 -1.49; O -2.04 -2.38 0.97; Si -2.20 -1.26 2.10; Si -1.00 -3.17 0.04; Si -0.38 0.97 -3.34; Si 1.92 -2.95 -0.04; Si -2.80 1.66 1.41; Si -1.09 -1.85 -2.83; O -1.96 1.23 -3.04; O 1.74 -3.10 -1.64"}}, "cell 4": {"energy_above_the_free_gas_eV": {"r²SCAN+rVV10": -0.61, "rev-vdW-DF2": -0.48, "PBE0-D3(BJ)": -0.49, "r²SCAN": -0.41}, "r²SCAN+rVV10": {"zero-point_energy_above_the_free_gas's_eV": 0.1, "gas's_wavenumbers_per_cm": [100, 150, 230, 370, 450, 520, 1610, 3680, 3790], "gas's_bonds_Å": [0.968, 0.972], "nearest_contacts_Å": "H···O 1.87, H···O 2.05, H···O 2.74, H···O 2.86, H···Si 2.90, H···Si 2.97", "gas's_Bader_charge": -0.01, "from_its_centre_to_the_untouched_film's_nearest_atom_Å": 2.67, "film's_largest_move_Å": "O 0.16", "film's_strain_energy_eV": 0.07, "film's_bonds_changed": "none", "gas's_atoms_from_its_centre_Å": "O -0.04 0.03 0.04; H -0.19 -0.70 -0.58; H 0.89 0.25 -0.05", "film's_atoms_within_4_Å_of_that_centre": "O 1.72 2.09 0.28; O -0.35 -1.99 -1.93; O 0.25 -2.71 1.22; O -2.16 1.21 1.79; O -0.79 3.01 0.25; O 0.27 2.06 2.43; O 1.34 0.52 -2.86; O -2.96 -1.01 0.70; O -1.23 -1.13 2.73; Si 0.66 3.10 -0.50; Si -1.15 2.45 1.74; Si -2.47 -0.34 2.07; Si 0.13 -1.98 2.68; O 1.36 -0.99 3.05; Si 1.78 2.33 1.91; O -1.24 1.15 -3.08; O 0.52 2.86 -2.07; Si 0.27 1.71 -3.16; O -2.97 -1.41 -1.82; Si -1.78 -2.02 -2.72; Si 0.84 -3.12 -2.06; O 2.28 -2.47 -1.90"}}, "cell 5": {"energy_above_the_free_gas_eV": {"r²SCAN+rVV10": -0.63, "rev-vdW-DF2": -0.49, "PBE0-D3(BJ)": -0.55, "r²SCAN": -0.42}, "r²SCAN+rVV10": {"zero-point_energy_above_the_free_gas's_eV": 0.15, "gas's_wavenumbers_per_cm": [200, 360, 440, 560, 640, 890, 1590, 3420, 3680], "gas's_bonds_Å": [0.974, 0.985], "nearest_contacts_Å": "H···O 1.83, O···Si 1.85, H···O 2.23, H···O 2.23, H···O 2.34, H···O 2.59", "gas's_Bader_charge": 0.01, "from_its_centre_to_the_untouched_film's_nearest_atom_Å": 2.11, "film's_largest_move_Å": "Si 0.39", "film's_strain_energy_eV": 1.52, "film's_bonds_changed": "none", "gas's_atoms_from_its_centre_Å": "O 0.02 0.02 0.05; H 0.55 -0.49 -0.59; H -0.90 0.20 -0.25", "film's_atoms_within_4_Å_of_that_centre": "Si 0.43 -0.19 1.84; O 1.86 -0.83 1.18; O -1.04 0.66 2.04; O -2.63 0.60 -0.69; O -0.84 -2.69 0.24; O -0.11 -1.59 2.52; O 1.75 1.99 -1.48; O -1.45 2.69 0.19; O 0.89 -2.32 -1.82; O 1.49 2.56 0.97; O 1.20 0.83 2.88; O 0.45 0.57 -3.41; Si -2.90 1.97 0.18; Si -0.17 -3.35 -1.09; Si -0.62 -2.96 1.86; Si -2.53 0.54 2.57; Si 1.73 3.23 -0.45; Si 1.43 2.38 2.56; O -2.70 -1.55 -2.18; Si 3.04 -1.89 1.31; Si 1.57 1.71 -3.04; Si -3.58 -0.31 -1.65; O -3.09 -0.96 2.34"}}}, "run_times": ["r²SCAN+rVV10 relaxation and vibrations of the free gas, in VASP (3 atoms): 507 s on 16 vCPUs (Intel Xeon).", "single points in r²SCAN+rVV10, then rev-vdW-DF2, then r²SCAN, then PBE0-D3(BJ), in VASP, 16 runs (3 to 111 atoms): 158 to 1,746 s each on 16 vCPUs (AMD EPYC, Intel Xeon).", "r²SCAN+rVV10 relaxation of the film alone, in VASP, 7 runs (108 atoms): 242 to 429 s each on 16 vCPUs (AMD EPYC, Intel Xeon).", "the search for sites and paths with the learned potential PET-MAD-S 1.6, 5 runs (111 atoms): 1,998 to 10,466 s each on 16 vCPUs (AMD EPYC, Intel Xeon).", "r²SCAN+rVV10 relaxation of the gas at a site, in VASP, 20 runs (111 atoms): 145 to 512 s each on 16 vCPUs (AMD EPYC, Intel Xeon).", "r²SCAN+rVV10 search for the saddle at a top, in VASP, 27 runs (111 atoms): 315 to 2,478 s each on 16 vCPUs (AMD EPYC, Intel Xeon).", "r²SCAN+rVV10 relaxations from both sides of the highest top, in VASP, 5 runs (111 atoms): 878 to 1,492 s each on 16 vCPUs (AMD EPYC, Intel Xeon).", "single points in r²SCAN+rVV10, in VASP, 10 runs (108 atoms): 200 to 364 s each on 16 vCPUs (AMD EPYC, Intel Xeon).", "r²SCAN+rVV10 vibrations of the gas in the held film, in VASP, 10 runs (111 atoms): 878 to 1,538 s each on 16 vCPUs (AMD EPYC, Intel Xeon)."]}